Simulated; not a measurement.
{"material": "amorphous Si₅₉H₂₉C₁₂ at 2.250 g/cm³", "nominal_atomic_percent": {"C": 12.0, "H": 29.0, "Si": 59.0}, "how_its_cells_were_made": "Learned potentials (NEPs) cooled 6 melts of about 124 atoms (starting temperature 2600 to 3200 K) at 6.2 to 28 K/ps, at the stated density. Of several coolings of each, the amorphous one of lowest energy was annealed by the learned potential PET-MAD. The amorphous ones were 6 from NEP89. VASP, in r²SCAN+rVV10 without spin, then relaxed each glass's atoms at 0 K. Springs hindered gas molecules from forming while it was hot. The density is an input. So fast a quench leaves far more dangling bonds than a real film has, and the composition may really crystallise or unmix.", "caution": "Some of these results are doubtful; see the notes after them.", "remarks": ["Some of these results are doubtful; see the notes after them."], "cell": "Number 2 of 6. One cell's values scatter about the glass's.", "atoms_in_the_cell": {"C": 15, "H": 36, "Si": 74}, "structure": {"method": "A learned potential's quench, last relaxed in r²SCAN+rVV10 by our DFT code.", "cubic_cell_side_angstrom": 11.92, "positions_angstrom": {"C": [[11.86, 3.07, 0.42], [0.84, 4.43, 9.05], [1.13, 3.42, 1.25], [7.93, 5.54, 11.73], [10.84, 2.73, 6.6], [1.46, 4.86, 1.35], [10.02, 1.85, 9.79], [0.95, 5.53, 10.22], [8.91, 2.81, 9.43], [4.77, 4.15, 11.47], [3.49, 4.28, 10.65], [10.54, 3.19, 1.16], [7.75, 2.73, 10.38], [3.0, 2.84, 10.36], [1.91, 2.42, 1.75]], "H": [[9.69, 3.04, 0.49], [5.98, 2.14, 5.15], [10.9, 1.8, 7.16], [10.42, 4.18, 1.62], [7.11, 5.07, 0.34], [10.35, 4.64, 10.85], [9.31, 3.83, 9.42], [5.68, 7.33, 8.11], [7.26, 4.61, 8.59], [2.24, 5.01, 2.12], [7.33, 1.73, 10.41], [4.54, 3.67, 0.51], [11.74, 3.31, 6.8], [4.68, 1.12, 11.65], [2.67, 2.35, 11.28], [5.24, 5.11, 11.67], [8.56, 2.61, 8.42], [4.9, 3.95, 4.51], [0.28, 9.78, 8.08], [8.86, 5.27, 0.32], [6.95, 3.4, 10.05], [11.7, 4.31, 8.76], [9.97, 3.29, 6.94], [9.77, 0.85, 9.43], [7.96, 5.12, 10.73], [0.06, 2.07, 0.01], [3.87, 2.25, 10.02], [10.77, 3.53, 3.91], [10.3, 4.93, 5.56], [10.17, 1.79, 10.86], [8.01, 3.0, 11.4], [10.47, 2.45, 1.96], [11.84, 3.73, 11.47], [10.96, 2.14, 9.33], [5.49, 3.5, 10.99], [6.95, 9.48, 8.5]], "Si": [[8.61, 8.08, 9.56], [5.87, 10.0, 0.17], [10.96, 7.59, 6.71], [5.64, 0.1, 9.43], [1.64, 7.33, 9.73], [1.67, 2.68, 9.04], [10.18, 6.56, 3.03], [0.16, 6.27, 1.73], [1.08, 0.74, 1.99], [3.46, 6.3, 5.08], [3.5, 0.29, 6.65], [1.4, 11.3, 5.64], [9.88, 10.65, 4.09], [5.94, 1.42, 7.55], [4.93, 3.56, 7.56], [7.12, 7.56, 7.78], [2.93, 8.22, 6.26], [8.91, 0.97, 4.45], [1.05, 0.35, 9.28], [3.89, 9.22, 8.1], [3.29, 11.35, 8.9], [5.37, 7.87, 11.35], [11.11, 11.65, 0.94], [6.04, 9.48, 2.47], [9.52, 9.26, 5.91], [3.88, 10.11, 3.38], [2.0, 9.33, 4.51], [7.49, 11.22, 10.94], [4.41, 6.57, 2.97], [7.69, 7.39, 11.64], [7.61, 4.89, 5.53], [2.9, 2.48, 6.99], [11.0, 7.53, 0.09], [8.08, 5.47, 7.7], [3.61, 7.17, 0.76], [2.14, 2.82, 4.82], [1.78, 5.28, 7.64], [0.91, 8.31, 2.71], [0.02, 11.15, 7.49], [11.07, 9.77, 2.32], [1.16, 7.54, 7.53], [7.13, 3.73, 2.51], [3.86, 5.16, 8.94], [4.67, 0.01, 0.72], [4.82, 11.67, 4.76], [3.42, 2.56, 2.88], [7.57, 1.45, 2.48], [7.96, 0.49, 6.56], [9.24, 8.28, 1.52], [8.24, 10.22, 2.47], [6.54, 7.46, 3.52], [0.68, 1.08, 4.27], [11.2, 6.01, 5.07], [7.32, 8.47, 5.61], [2.25, 5.37, 11.59], [9.58, 10.99, 7.5], [0.66, 8.92, 11.08], [2.16, 8.99, 0.88], [1.48, 5.01, 5.3], [5.24, 0.95, 2.79], [9.34, 10.31, 9.74], [11.06, 5.87, 10.45], [2.74, 11.08, 1.58], [10.73, 2.32, 4.77], [7.28, 2.77, 4.71], [4.93, 4.3, 2.87], [6.62, 10.69, 5.77], [8.69, 0.05, 0.95], [4.01, 7.41, 9.52], [5.27, 4.94, 5.75], [5.88, 10.33, 7.9], [8.09, 5.68, 3.38], [11.53, 10.94, 10.66], [9.98, 6.51, 8.52]]}}, "density": {"method": "It's an input.", "g_per_cm3": 2.25}, "pressure": {"method": "The static pressure at that density, in r²SCAN+rVV10 by our DFT code.", "known_error": "It was within 1.5 GPa of VASP's in 19 films. It depends on the quench, and isn't a prediction of a deposited film's stress.", "gpa": 3.7}, "thermal_conductivity": {"method": "Calculated by the harmonic theory of Allen and Feldman, in r²SCAN+rVV10 without spin, by our plane-wave PAW DFT code. That relaxed the cell's atoms again at its volume, to 0.003 eV/Å, and found its force constants by perturbation theory, at 500 eV and the k-point (¼, ¼, ¼). They were interpolated to 4×4×4 wavevectors. The long-ranged forces of the Born charges are left out in this cell, where the filled and empty levels at that k-point, which may be a defect's, lie within 0.5 eV, and the levels there are smeared by 0.05 eV. A mode's diffusivity sums its couplings to the others by the heat flux, and we gave that sum's delta function a Gaussian's standard deviation of 1.2 meV, which is four spacings of the lower half of the modes. The modes have Bose–Einstein statistics, and the structure is frozen at every temperature. Anharmonicity, the long free paths of sound waves, any electrons' heat and a film's interfaces are left out.", "known_error": "It failed its check, and can read far too low. For 17 films of silicon nitride, silicon and carbon at room temperature, it gave a median 0.7 of the measured value, and 0.4 to 1.0 for eight in ten. It told them apart no better than one constant does. Hydrogenated silicon came out at a third of the measured value, and a bulk diamond-like carbon at under a tenth. Three carbon films read 0.8 to 1.5 at room temperature, and 0.4 to 0.9 at 100 K.", "cautions": ["Some of these results are doubtful; see the notes after them."], "at_300_k_w_per_m_k": 0.665, "along_x_y_and_z_at_300_k_w_per_m_k": [0.681, 0.69, 0.624], "by_temperature_w_per_m_k": {"100 K": 0.402, "150 K": 0.525, "200 K": 0.596, "250 K": 0.638, "300 K": 0.665, "400 K": 0.696, "500 K": 0.711, "600 K": 0.72}, "notes_on_the_results": {"cautions": ["In this cell, halving or doubling the Gaussian changes the value at 100 K by 11%."]}}, "notes_on_the_results": {"caution": ["Some or all of this glass's cells have partly unmixed, into domains about as wide as a cell. So the values can depend on the cell's size, and needn't be a uniform glass's."], "remarks": ["The cells together hold free molecules, which a real film might lose: 1 C3H8, 2 CH4."]}, "run_times": ["r²SCAN+rVV10 relaxation, perturbation theory and Allen–Feldman sums in our DFT code (125 atoms): 1,334 s on 16 vCPUs (AMD EPYC)."]}